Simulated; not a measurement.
{"step": "NH3* → NH2* + H*", "covered_by": "(Cp)*, 2 in the cell, or 1.3 a nm²", "abbreviations": {"Cp": "cyclopentadienyl, C5H5"}, "face": "Rh(111)", "about": "Part of a network of reactions for the thermal atomic layer deposition of Rh on itself. The slab was cut from the crystal at rev-vdW-DF2's lattice (a = 3.811 Å), and is 6.6 Å thick, with its lowest 50% of atoms held. In rev-vdW-DF2's tests of this slab with Cl, CO and an adatom, a finer k-mesh than the energies' moved an energy of adsorption by up to 0.01 eV (0.6%), a wider cell (where the site was the same) by 0.04 eV (2.1%), and more held layers by 0.06 eV (3.0%), where the percentages are of those energies' mean size. The clean slab has no moment in rev-vdW-DF2, but r²SCAN+rVV10 has a magnetic state that is 3 meV an atom lower, which isn't used.", "method": "Plane-wave PAW DFT in our DFT code. rev-vdW-DF2 made the structures and vibrations, from starts that learned potentials proposed, and r²SCAN+rVV10, optB88-vdW and RPBE are single points on those structures. optB88-vdW is close kin to rev-vdW-DF2, so their agreement shows little. RPBE has no dispersion, so it binds large fragments too weakly, to the slab and to each other. A star marks what is adsorbed. Energies are electronic, with no zero-point energy unless they say so. PET-MAD ran with D3 dispersion. The slab is Rh100, with its lowest 50 atoms held, in a cell of 1.57 nm² by 22.5 Å, with a dipole correction. Its k-mesh is 2×2 shifted for structures and 3×3 for energies, which are extrapolated from a Gaussian smearing of 0.2 eV. Each energy had a search for lower electronic states. rev-vdW-DF2's also tested for a magnet, and the other methods have spin only where it found one. In a bond or a structure the slab's atoms are marked (s) and the layer's (l), and z is from the slab's highest atom under the layer alone. Atoms count as bonded within 1.22 times the sum of their covalent radii plus 0.1 Å, and hollows of different stacking aren't told apart. Wavenumbers are with the slab held still, so by the reduced mass the stretch of a bond to one of its atoms is too low, by up to about half where that atom is much the lighter. The layer is held still too, so the stretch of a heavy atom's bond to one of its light atoms can be several times too low. The layer's copies are spectators, and whatever the equation names is added to them. Every structure has that same count, which stay whole on the slab but are arranged anew, and its energy is taken against the layer alone, as its own search arranged it, which needn't be the lowest way. What is added can squeeze the spectators into the rest of a small cell, which can cost more than on a wide face at this coverage. Only a metal atom that is added, bare or in a complex, may bond to spectators, and not if one of its ligands is their like. Any other bond to one counts as another species, and so as another step. Whether such a layer would form, or last at a process's temperature, isn't tested here. Each reactant and product is at its lowest found, in a cell of its own with the whole layer.", "the_layer_alone_in_rev-vdW-DF2": {"copies_by_their_bonds": {"C to 1 Rh (×5)": 2}}, "search": "The learned potential PET-MAD began 18 scans and 40 guesses with the bonds half made, tried tops in 112 further arrangements of the spectators, and refined the lowest. DFT tried 3 of its lowest paths, and a lower one may exist. Moves between sites, of the spectators too, are taken to be faster than the step.", "known_errors": ["Against 15 barriers of small molecules on Ru, Rh, Ir and NiAl, derived from measurements (three are those of functionals that match molecular beams, one of them RPBE), the mean absolute error was 0.41 eV (46% of the mean size) in rev-vdW-DF2, 0.50 (55%) in r²SCAN+rVV10, 0.35 (39%) in optB88-vdW and 0.16 (18%) in RPBE. On average rev-vdW-DF2 put the 7 from the gas 0.56 eV (77%) too low, the 5 splittings on the surface 0.29 eV (31%) too low and the 3 recombinations 0.28 eV (22%) too high. In rev-vdW-DF2, 29 differences between them of over 0.2 eV (0.87 on average) were 58% off, and 86% had the right sign. So rev-vdW-DF2 missed our pass mark (0.2 eV and 25%, with differences under 50% off and 85% right in sign). RPBE met it. Trends between faces are barely tested. No measured case had a halogen, a precursor or a large ligand, or was on Mo or a silicide.", "That check is of clean faces. Among spectators only two values were checked, water's binding among O on Ru and CO's barrier to burning among O on Rh (with 0.44 of a layer, against the measured 0.5), and the mean absolute error was 0.18 eV (20% of the mean size) in rev-vdW-DF2, 0.33 (37%) in r²SCAN+rVV10, 0.18 (21%) in optB88-vdW and 0.27 (30%) in RPBE. These are too few for a pass.", "A lower arrangement may exist. A fragment that is no step's reactant has seldom had such a start.", "Of 161 random states and tops on covered faces, a search twice as long from another seed found one lower by over 0.1 eV for 29 (18%), by 1.12 eV at most, and only a higher one for 25. It found one for 1 of the 2 that had none.", "In 14 random cases with no spin in the narrower cells, VASP's r²SCAN+rVV10 gave the saddles' heights over their two ends within 0.008 eV of this program's on average (1.0% of their mean size), and 0.04 eV at worst."], "outcome": "The top is a saddle that was converged on DFT's forces, with a negative curvature along its mode. DFT relaxations from its two sides gave the structures before and after it. Those could stop at 0.05 eV/Å, so either may be a shelf and no true minimum.", "top_above_the_reactants_eV": {"covered": {"rev-vdW-DF2": 1.31, "r²SCAN+rVV10": 1.36, "optB88-vdW": 1.35, "RPBE": 1.42, "range": "0.11 eV, 8% of their mean size (0.05 eV without RPBE)"}, "clean": {"rev-vdW-DF2": 1.37, "r²SCAN+rVV10": 1.38, "optB88-vdW": 1.42, "RPBE": 1.52}}, "top_above_the_free_molecule_eV": {"covered": {"rev-vdW-DF2": 0.34, "r²SCAN+rVV10": 0.27, "optB88-vdW": 0.38, "RPBE": 1.01, "range": "0.74 eV, 148% of their mean size (0.11 eV without RPBE)", "signs": "agree"}, "clean": {"rev-vdW-DF2": 0.23, "r²SCAN+rVV10": 0.12, "optB88-vdW": 0.29, "RPBE": 0.93}}, "top_above_the_products_eV": {"covered": {"rev-vdW-DF2": 1.26, "r²SCAN+rVV10": 1.39, "optB88-vdW": 1.24, "RPBE": 1.18, "range": "0.21 eV, 17% of their mean size (0.15 eV without RPBE)"}, "clean": {"rev-vdW-DF2": 1.23, "r²SCAN+rVV10": 1.33, "optB88-vdW": 1.24, "RPBE": 1.22}}, "reaction_energy_eV": {"covered": {"rev-vdW-DF2": 0.05, "r²SCAN+rVV10": -0.03, "optB88-vdW": 0.11, "RPBE": 0.24, "range": "0.27 eV, 251% of their mean size (0.14 eV without RPBE)", "signs": "too near zero to tell"}, "clean": {"rev-vdW-DF2": 0.13, "r²SCAN+rVV10": 0.05, "optB88-vdW": 0.19, "RPBE": 0.29}}, "rise_of_the_top_from_the_clean_face_eV": {"rev-vdW-DF2": 0.11, "r²SCAN+rVV10": 0.16, "optB88-vdW": 0.09, "RPBE": 0.08, "range": "0.08 eV, 73% of their mean size (0.07 eV without RPBE)", "signs": "agree"}, "rates": {"about": "By transition-state theory, at kT/h over the highest in free energy of the top and the two sides, with no tunnelling, diffusion or count of equivalent paths. Where two fragments meet, a constant is per site, and is to be multiplied by both coverages. The adsorbate's atoms vibrate harmonically on a rigid slab, with imaginary modes and those under 50 cm⁻¹ raised to that, which understates the entropy of what is loosely bound. They leave out the layer's own vibrations and the entropy of its arrangements.", "°C": [200, 300, 400], "forward": {"rev-vdW-DF2_zero_point_change_to_the_top_eV": -0.27, "rev-vdW-DF2_prefactor_over_the_top_at_300_°C_per_s": "2.4e+12", "log10_rate_constant_per_s": {"rev-vdW-DF2": [1.2, 3.2, 4.7], "r²SCAN+rVV10": [0.7, 2.8, 4.3], "optB88-vdW": [0.8, 2.9, 4.4], "RPBE": [0.0, 2.2, 3.8], "range": [1.2, 1.0, 0.9], "range_without_RPBE": [0.5, 0.4, 0.4]}}, "backward": {"rev-vdW-DF2_zero_point_change_to_the_top_eV": -0.11, "rev-vdW-DF2_prefactor_over_the_top_at_300_°C_per_s": "4.8e+13", "log10_rate_constant_per_s": {"rev-vdW-DF2": [1.4, 3.6, 5.2], "r²SCAN+rVV10": [-0.1, 2.4, 4.2], "optB88-vdW": [1.5, 3.7, 5.3], "RPBE": [2.2, 4.3, 5.8], "range": [2.3, 1.9, 1.6], "range_without_RPBE": [1.6, 1.3, 1.1]}}, "from_the_gas": {"about": "Of an ideal gas that is trapped at every collision, and then either leaves or takes this step, on 15 sites a nm². It assumes a free way to where the path begins, which may be a ready hole in the layer, so the real chance may be orders of magnitude lower.", "collisions_per_site_and_s_at_10_Pa": [20000.0, 18000.0, 16000.0], "log10_chance_per_collision_if_the_way_in_is_free": {"rev-vdW-DF2": [-4.7, -4.2, -3.9], "r²SCAN+rVV10": [-4.0, -3.7, -3.4], "optB88-vdW": [-5.1, -4.6, -4.2], "RPBE": [-11.8, -10.1, -8.9], "range": [7.8, 6.4, 5.5], "range_without_RPBE": [1.1, 0.9, 0.8]}}}, "in_rev-vdW-DF2": {"apart": {"NH3*": "N to 1 Rh", "H*": "H to 3 Rh", "NH2*": "N to 2 Rh"}, "along_the_path": {"before": {"eV_against_the_top_on_the_structures_mesh": -1.24, "parting_N1–H2_Å": 1.02, "bonded": "N to 1 Rh"}, "top": {"eV_against_the_top_on_the_structures_mesh": 0.0, "parting_N1–H2_Å": 1.66, "bonded": "N to 1 Rh; H to 2 Rh"}, "after": {"eV_against_the_top_on_the_structures_mesh": -1.05, "parting_N1–H2_Å": 2.5, "bonded": "N to 2 Rh; H to 3 Rh"}}, "at_the_top": {"bonds_to_the_slab_Å": {"N1–Rh(s)": [2.02], "H2–Rh(s)": [1.83, 1.87]}, "own_bonds_Å": {"N1–H3": 1.02, "N1–H4": 1.02}, "bader_charge_e": -0.2, "bader_charges_e": {"N1": -0.96, "H2": 0.04, "H3": 0.36, "H4": 0.37}, "work_function_eV": {"the_layer_alone": 4.38, "with_it": 4.18}, "wavenumbers_cm-1": "902i 113 164 363 389 461 575 656 901 1430 3358 3484", "to_the_nearest_spectators_Å": ["N1–H(l) 2.99", "H2–H(l) 3.12"], "structure_Å": "N1 0.00 0.00 1.86; H2 1.25 0.75 1.07; H3 0.39 -0.76 2.43; H4 -0.47 0.71 2.43; Rh(s) -0.53 -0.30 -0.06; Rh(s) 2.19 -0.31 -0.15; Rh(s) 0.84 2.06 -0.14; H(l) -1.87 -2.24 2.48; H(l) 4.08 0.93 2.37"}}, "notes": ["Some of the clean face's values are from a cell of another width."], "run_times": ["a search for a fragment's layers with the learned potential PET-MAD (160 atoms): 1,438 s on 16 vCPUs (AMD EPYC).", "anneals by molecular dynamics, and relaxations with a learned potential, and not DFT (120 atoms): 133 s on one shared H100.", "relaxations with a learned potential, and not DFT (120 atoms): 1 s on one shared H100.", "rev-vdW-DF2 relaxation of a slab in our DFT code, 4 runs (120 atoms): 124 to 197 s each on 16 vCPUs (AMD EPYC).", "rev-vdW-DF2 single point on a slab in our DFT code, with a search for lower electronic states, 4 runs (120 to 124 atoms): 63 to 3,073 s each on 16 vCPUs (AMD EPYC, Intel Xeon).", "a search for a fragment's poses with the learned potential PET-MAD (104 atoms): 98 s on 16 vCPUs (AMD EPYC).", "a search for a step's saddles with the learned potential PET-MAD, 2 runs (104 to 124 atoms): 1,232 to 2,000 s each on 16 vCPUs (AMD EPYC).", "a search for a fragment's poses among spectators with the learned potential PET-MAD (124 atoms): 576 s on 16 vCPUs (Intel Xeon).", "rev-vdW-DF2 search for a saddle and its ends in our DFT code, with the learned potential PET-MAD choosing the steps (124 atoms): 3,250 s on 16 vCPUs (Intel Xeon).", "r²SCAN+rVV10 single point on a slab in our DFT code, with a search for lower electronic states, 2 runs (120 to 124 atoms): 519 to 813 s each on 16 vCPUs (Intel Xeon).", "optB88-vdW single point on a slab in our DFT code, with a search for lower electronic states, 2 runs (120 to 124 atoms): 92 to 145 s each on 16 vCPUs (AMD EPYC).", "RPBE single point on a slab in our DFT code, with a search for lower electronic states, 2 runs (120 to 124 atoms): 148 to 152 s each on 16 vCPUs (AMD EPYC, Intel Xeon).", "rev-vdW-DF2 force constants of an adsorbate by finite differences in our DFT code (124 atoms): 906 s on 16 vCPUs (AMD EPYC)."]}